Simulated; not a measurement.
{"formula": "CaScPt2Ga4", "space_group": "Amm2", "property": "Bader charges", "method": {"name": "r²SCAN, with Bader's analysis of the density", "program": "our DFT code", "known_error": "In our tests on over 100 crystals, our DFT code's and VASP's mean charges of an element differed by 0.01 e in the median, and by about 0.3 e at most, in perchlorates, where our DFT code's match a calculation with all the electrons."}, "notes": ["Sites are numbered by element in the order of the structure's list, and are given only where an element's atoms differ by 0.05 e or more.", "A Bader charge is not an oxidation state: in a salt it's usually smaller, and in an alloy it also counts how the atoms share the space.", "Our own script averages the atoms' charges, and gives any maximum of the density on a bond between two like atoms of a non-metal or metalloid to those atoms.", "Electrons between the atoms, as in an electride, count as an atom's unless the density has a maximum there.", "The values leave out spin–orbit coupling."], "structure": {"cell": {"a": 6.671, "b": 4.281, "c": 9.938}, "sites": [["Ca", "2a", 0, 0, 0], ["Sc", "2b", 0.5, 0, 0.1657], ["Pt", "2a", 0, 0, 0.2863], ["Pt", "2b", 0.5, 0, 0.8783], ["Ga", "4c", 0.2027, 0, 0.7123], ["Ga", "4c", 0.3061, 0, 0.4481]], "relaxed_in": "r²SCAN", "starting_structure": "a calculated one from the Open Quantum Materials Database"}, "values": {"mean_charges_e": {"Ca": 1.37, "Sc": 1.62, "Pt": -1.63, "Ga": 0.07}, "charges_of_unlike_sites_e": {"Pt1": -1.54, "Pt2": -1.72, "Ga1": 0.03, "Ga2": 0.11}, "mean_basin_volumes_Å3": {"Ca": 12.5, "Sc": 11.9, "Pt": 25.0, "Ga": 16.9}}, "ground_state": {"method": "r²SCAN", "program": "our DFT code", "energy_above_hull_meV_per_atom": 21, "magnetic_order": "none"}, "run_times": {"this_property": ["Our DFT code, r²SCAN single point with Bader charges (8 atoms, 600 k-points): 57 s on 4 vCPUs (AMD EPYC)."]}}